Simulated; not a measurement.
{"formula": "LaSbO2Se", "space_group": "Cmcm", "property": "Mössbauer parameters", "of": {"nucleus": "121Sb"}, "method": {"name": "r²SCAN", "program": "dft", "known_error": "In our tests its isomer shifts missed 16 measured ones by 0.5 mm/s on average, and its quadrupole couplings missed 83 measured ones of various elements, three of them Sb's, by 10% in the median."}, "notes": ["The parameters are for atoms at rest. Velocities are for the γ ray of 37.13 keV. The coupling is eQVzz, for the ground level's tabulated quadrupole moment Q of −543 mb (Stone, IAEA, INDC(NDS)-0833, 2021).", "The isomer shift is against InSb, from the density at the nucleus by a straight line that is fitted to the measured shifts of 16 sites. In our tests that line put InSb itself at +0.47 mm/s, and not at zero. How well it ranks similar crystals hasn't been tested.", "Spin–orbit coupling is left out, which can move the gradients at and beside Sb. In our tests it moved some heavy elements' by next to nothing, and Bi's in Bi₂Se₃ by over half.", "The remaining notes are on the crystal's structure and ground state.", "The gap in r²SCAN is typically 20 to 30% too narrow, by our tests."], "values": {"sites": {"Sb": {"isomer_shift_mm_per_s": -4.56, "quadrupole_coupling_mm_per_s": 10.31, "Vzz_1e21_V_per_m2": -23.5, "asymmetry": 0.11, "Vzz_axis": "along b"}}}, "structure": {"cell": {"a": 5.582, "b": 12.04, "c": 5.487}, "sites": [["La", "4c", 0, 0.1264, 0.25], ["Sb", "4c", 0, 0.4185, 0.25], ["O", "8e", 0.2689, 0, 0], ["Se", "4c", 0, 0.7541, 0.25]], "relaxed_in": "r²SCAN", "starting_structure": "a calculated one from the Alexandria database"}, "ground_state": {"method": "r²SCAN", "program": "dft", "energy_above_hull_meV_per_atom": 47, "magnetic_order": "none"}, "notes_on_the_results": {"notes": ["By Löwdin's projections, Sb's valence shell holds 1.67 s and 1.93 p electrons, of which the p orbital along the axis of Vzz holds 0.81 electrons, and the two across it 0.56 each on average. These counts move charge from anions to cations, so they compare only between sites with like neighbours, and to about 0.03 electron. In our tests such counts followed large changes of a gradient, but not always those of about 10%. In a few test crystals an s electron was worth about −19 mm/s of shift, and a p electron +1."]}, "run_times": {"this_property": ["r²SCAN single point with electric field gradients (10 atoms, 200 k-points): 15 s on 4 vCPUs (AMD EPYC).", "r²SCAN single point (10 atoms, 200 k-points): 16 s on 4 vCPUs (AMD EPYC).", "Together these used 2.1 vCPU-minutes."]}}